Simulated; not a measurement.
{"formula": "LaAg3Zn", "space_group": "I4mm", "property": "relaxed structure and formation energy", "method": {"name": "r²SCAN", "program": "dft", "known_error": "On alloys and other crystals with few anions or none in our tests, it missed measured formation enthalpies by 0.05 eV per atom and volumes by 1.5% on average. Its competing phases and elements may have used any of our builds. Put on one zero, their energies agreed within 0.13 meV per atom in nine of ten, but about one magnetic run in fifty ended in another state."}, "notes": ["A learned potential took the relaxation's first steps, and DFT finished it. No distortion of lower symmetry was looked for, except any that an order of spins or orbitals brings, so the crystal may be unstable against one.", "The hull is built from a list of measured and predicted phases of these elements, in the same method. Most of those were relaxed by a learned potential and then loosely by DFT, which in a few left the potential's cell as it was.", "In our tests the cohesive energies of 22 transition metals missed by 0.4 eV per atom on average, and a compound carries its elements' errors in proportion.", "The states at the Fermi level are averaged over about 0.1 eV.", "A label such as Ag1 counts that element's sites, in the structure's order.", "The formation energy is relative to double hcp La, fcc Ag and hcp Zn.", "Our list of phases has no other structure of this formula, so none was compared."], "structure": {"cell": {"a": 4.258, "c": 11.888}, "sites": [["La", "2a", 0, 0, 0], ["Ag", "2a", 0, 0, 0.3917], ["Ag", "4b", 0, 0.5, 0.2387], ["Zn", "2a", 0, 0, 0.6099]], "relaxed_in": "r²SCAN", "before_relaxation": {"source": "a calculated one from the Alexandria database", "space_group": "Imm2", "cell": {"a": 4.125, "b": 4.407, "c": 12.111}, "sites": [["La", "2a", 0, 0, 0], ["Ag", "2a", 0, 0, 0.3928], ["Ag", "2b", 0, 0.5, 0.2454], ["Ag", "2b", 0, 0.5, 0.7318], ["Zn", "2a", 0, 0, 0.6076]]}}, "values": {"formation_energy_eV_per_atom": -0.213, "energy_above_hull_meV_per_atom": 59, "cohesive_energy_eV_per_atom": 3.02, "band_gap_eV": 0.0, "states_at_fermi_level_per_eV_per_atom": 0.54, "unenhanced_sommerfeld_coefficient_mJ_per_K2_per_mol_of_atoms": 1.28, "density_g_per_cm3": 8.13, "volume_Å3_per_atom": 21.55, "magnetic_order": "none", "dimensions_of_bonding": 3, "is_polar": true, "nearest_neighbours_Å": {"Ag–Zn": 2.59, "La–Ag": 3.27}, "neighbours": {"La": "12 Ag (4 at 3.27, 4 at 3.55 and 4 at 3.77 Å) and 4 Zn at 3.28 Å", "Ag1": "1 Zn at 2.59 Å, 4 Ag at 2.80 Å and 4 La at 3.27 Å", "Ag2": "2 Zn at 2.62 Å, 6 Ag (2 at 2.80 and 4 at 3.01 Å) and 4 La (2 at 3.55 and 2 at 3.77 Å)", "Zn": "5 Ag (1 at 2.59 and 4 at 2.62 Å) and 4 La at 3.28 Å"}, "lowest_mixture_of_other_formulas": [{"formula": "La14Ag51", "space_group": "P-6", "share_of_atoms": 0.748, "formation_energy_eV_per_atom": -0.253, "structure_is_from": "the Materials Project"}, {"formula": "LaZn4", "space_group": "Cmcm", "share_of_atoms": 0.13, "formation_energy_eV_per_atom": -0.372, "structure_is_from": "the Materials Project"}, {"formula": "La2Ag2Zn15", "space_group": "R-3m", "share_of_atoms": 0.121, "formation_energy_eV_per_atom": -0.282, "structure_is_from": "Alexandria"}], "energy_above_that_mixture_meV_per_atom": 59}, "notes_on_the_results": {"notes": ["The crystal's relaxation began in space group Imm2 with 5 atoms in the primitive cell, and ended within 0.03 Å of the higher symmetry of space group I4mm.", "No lower state came from starting with parallel or opposed spins."]}, "run_times": {"relaxation_and_ground_state": ["The learned potential PET-MAD, first guess at the structure, which DFT may not use (5 atoms): 12 s on 4 vCPUs (AMD EPYC).", "r²SCAN single point, 8 runs: from 8 s (5 atoms, 288 k-points, light settings) to 37 s (10 atoms, 144 k-points, spin-polarised, light settings) on 4 vCPUs, summing to 2.5 min.", "r²SCAN single point (10 atoms, 144 k-points, spin-polarised, light settings): 9 s on 16 vCPUs (AMD EPYC).", "r²SCAN relaxation (5 atoms, 392 k-points, 7 steps): 39 s on 4 vCPUs (Intel Xeon).", "r²SCAN single point with band energies (5 atoms, 400 k-points, bands at 184 k-points): 19 s on 4 vCPUs (Intel Xeon).", "Together these used 17 vCPU-minutes."]}}